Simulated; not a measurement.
{"what": "The passage of one Pt atom through monolayer 1H-MoTe₂ with one Te vacancy in the upper face.", "series": ["Metals through monolayer 1H-MoTe₂ with one Te vacancy in the upper face (the metal changes)", "Pt through openings in monolayer 1H-MoTe₂ (the opening changes)", "Pt through sheets with one chalcogen vacancy in the upper face (the sheet changes)"], "method": "Plane-wave PAW DFT in our DFT code, with a smooth cutoff about 570 eV, Gaussian smearing of 0.01 eV, a dipole correction and a search for lower electronic states at each minimum and top. Structures, and every value that names no other method, are from r²SCAN+rVV10 on Γ alone, at its own lattice constant. The values of HSE06+rVV10, rev-vdW-DF2, RPBE are single points at those structures, and not their own minima or saddles. HSE06's rVV10 has our DFT code's own fitted damping. RPBE has no dispersion. Each value under energies includes the change that r²SCAN+rVV10 gave on a Γ-centred 3×3 k-mesh. The periodic cell is neutral, with one guest, and the sheet free-standing, with no substrate, metal film or field. Energies are static, with no zero-point or thermal terms, and with collinear spin and no spin–orbit coupling.", "search": "The learned potential PET-MAD-S 1.6 proposed the structures: it dropped the atom on up to ten spots of each face (or of one, where they're alike) and put it at 16 random places in the sheet, all within 2.6 Å of the defect's middle, and relaxed 14 ways through, of which 1 had its minima relaxed in DFT. The minima and tops given here were then relaxed in r²SCAN+rVV10, with every atom free and the cell fixed, the tops by a climbing elastic band. The atom was also dropped into the widest channel in r²SCAN+rVV10 itself. The path is the lowest over all those hops, which may be joined through copies by symmetry. Hops that looked far lower than the highest weren't climbed. No path was tried on which the atom stays behind in place of one of the sheet's, so a lower route may exist.", "lab_check": "The barriers are unchecked, as we found no measured one for a metal's passage through a known opening. Against related measurements, mostly on supported sheets or bulk crystals, r²SCAN+rVV10 missed two of our marks. Taking a top under the free atom's energy plus 0.3 eV as passable, it gave 4 of 5 reported outcomes (3 of them inferred with DFT's help), but not the only one that was blocked, Au at bilayer silica. For K on graphene it gave a binding 46% (0.46 eV) stronger, and a height just over 7% lower, than those on graphite, against marks of 25% and 7%. It met our marks on 6 bond lengths in graphene's holes (1.2% off on average; 4 are EXAFS fits of N-doped carbon powders) and on adatoms' sites and magnetism (5 of 6 right, but not Co's site).", "known_errors": "The search can miss a lower path or minimum. A second one, with other random starts and twice the effort, moved 5 of 58 random cases' barriers by over 0.1 eV: one down by 0.4 eV (53%), and four up by 8 to 14%. Another learned potential led DFT to a barrier over 0.1 eV lower in 2 of 27 (by 4 to 5%), and to such a deeper minimum in 1 of 28 (by 7% of its binding). Cells about twice as large moved 10 barriers by 0.05 eV on average (1.5% of their mean, but 45% of the smallest), and their binding energies by up to 7%, though the cases that depend most on the k-mesh weren't among them. In 4 cases VASP, on the same structures, differed by up to 0.02 eV in the barrier (at most 8%) and up to 0.13 eV in the binding energy (29% of that one).", "definitions": "A minimum counts if the guest has pulled none of the sheet's atoms from its place and lies within 3.4 Å of the defect's axis, or else only where no other was found. A landing is the lowest such one that an atom dropped from that side relaxed into, which can lie within the sheet, or at which the proposed paths stopped at over 2.3 Å from the middle on that side, if the way from there has the same top. A barrier is the path's top over that landing, so it leaves out the energy to get away again afterwards. The binding energy is the free atom's and the empty sheet's, less that of the deepest minimum that counts, which needn't lie on the path. A height is over the sheet's middle plane, as that lies about the atom. The solid metal is fcc Pt.", "empty_sheet": {"cell": "Mo21Te41", "unstrained_lattice_constant_A": 3.54, "faces_are_alike": false, "widest_straight_channel_radius_to_the_nuclei_A": 1.93, "cell_moment_muB": {"r²SCAN+rVV10": 0.0, "HSE06+rVV10": 0.0, "rev-vdW-DF2": 0.0, "RPBE": 0.0}, "highest_filled_and_lowest_empty_level_from_the_upper_vacuum_eV": {"r²SCAN+rVV10": [-5.1, -4.12], "HSE06+rVV10": [-5.35, -3.97]}, "about": "This is the lowest form that was found from starts near the plain cut. One whose atoms have hopped to other sites could be lower.", "largest_move_as_the_opening_relaxed_A": 0.22}, "free_atom_moment_muB": {"r²SCAN+rVV10": 2.0, "HSE06+rVV10": 2.0, "rev-vdW-DF2": 2.0, "RPBE": 2.0}, "outcome": "On the way from below the atom meets a trap, out of which it has to climb about 1.3 eV in r²SCAN+rVV10, more than the barrier from that side.", "energies": {"barrier_from_above_eV": {"r²SCAN+rVV10": 3.27, "HSE06+rVV10": 3.37, "rev-vdW-DF2": 3.3, "RPBE": 3.14}, "barrier_from_below_eV": {"r²SCAN+rVV10": 0.49, "HSE06+rVV10": 0.63, "rev-vdW-DF2": 0.52, "RPBE": 0.64}, "binding_energy_eV": {"r²SCAN+rVV10": 6.3, "HSE06+rVV10": 6.12, "rev-vdW-DF2": 6.19, "RPBE": 5.04}, "top_over_the_free_atom_eV": {"r²SCAN+rVV10": -3.03, "HSE06+rVV10": -2.75, "rev-vdW-DF2": -2.89, "RPBE": -1.9}, "deepest_minimum_over_the_solid_metal_eV": {"r²SCAN+rVV10": -0.19}, "top_over_the_solid_metal_eV": {"r²SCAN+rVV10": 3.08}, "deepest_minimum_over_an_adatom_on_the_perfect_sheet_eV": {"r²SCAN+rVV10": -2.67, "HSE06+rVV10": -2.62, "rev-vdW-DF2": -2.67, "RPBE": -2.41}, "top_over_an_adatom_on_the_perfect_sheet_eV": {"r²SCAN+rVV10": 0.6, "HSE06+rVV10": 0.75, "rev-vdW-DF2": 0.63, "RPBE": 0.73}}, "agreement": {"barrier_from_above": "The 4 functionals span 0.23 eV (7% of r²SCAN+rVV10's value), and agree on the sign.", "binding_energy": "The 4 functionals span 1.26 eV (20% of r²SCAN+rVV10's value), and agree on the sign.", "top_over_the_free_atom": "The 4 functionals span 1.13 eV (37% of r²SCAN+rVV10's value), and agree on the sign."}, "rates": {"about": "log₁₀ of the passages a second of an atom at the upper landing, by Arrhenius's law with an assumed, and not calculated, attempt frequency of 10¹³ per second. It leaves out getting away on the far side, and the atom's leaving by easier ways.", "at_100_C": {"r²SCAN+rVV10": -31.2, "HSE06+rVV10": -32.5, "rev-vdW-DF2": -31.6, "RPBE": -29.4, "spread_in_decades": 3.1}, "at_400_C": {"r²SCAN+rVV10": -11.5, "HSE06+rVV10": -12.2, "rev-vdW-DF2": -11.7, "RPBE": -10.5, "spread_in_decades": 1.7}}, "landing_from_above": {"height_A": 1.53, "nearest_neighbours_A": {"Mo": [2.61, 2.61, 2.61]}, "guest_hirshfeld_moment_muB": 0.0, "guest_bader_charge_e": -0.62, "largest_move_of_a_sheet_atom_A": 0.23, "cell_moment_muB": {"r²SCAN+rVV10": 0.0, "HSE06+rVV10": 0.0, "rev-vdW-DF2": 0.0, "RPBE": 0.0}, "highest_filled_and_lowest_empty_level_from_the_upper_vacuum_eV": {"r²SCAN+rVV10": [-5.03, -4.1], "HSE06+rVV10": [-5.28, -3.98]}}, "landing_from_below": {"height_A": -2.86, "nearest_neighbours_A": {"Te": [2.51, 2.51, 2.54], "Mo": [2.8]}, "guest_hirshfeld_moment_muB": 0.0, "guest_bader_charge_e": -0.49, "largest_move_of_a_sheet_atom_A": 0.3, "cell_moment_muB": {"r²SCAN+rVV10": 0.0, "HSE06+rVV10": 0.0, "rev-vdW-DF2": 0.0, "RPBE": 0.0}, "highest_filled_and_lowest_empty_level_from_the_upper_vacuum_eV": {"r²SCAN+rVV10": [-5.08, -4.14], "HSE06+rVV10": [-5.34, -3.98]}}, "top_of_the_path": {"height_A": -2.13, "nearest_neighbours_A": {"Te": [2.45, 2.56, 2.58], "Mo": [2.47]}, "guest_hirshfeld_moment_muB": 0.01, "guest_bader_charge_e": -0.61, "sheet_bonds_opened": ["Mo–Te from 2.71 to 4.03 Å"], "largest_move_of_a_sheet_atom_A": 0.88, "cell_moment_muB": {"r²SCAN+rVV10": 0.0, "HSE06+rVV10": 0.0, "rev-vdW-DF2": 0.0, "RPBE": 0.0}, "highest_filled_and_lowest_empty_level_from_the_upper_vacuum_eV": {"r²SCAN+rVV10": [-4.88, -4.47], "HSE06+rVV10": [-5.18, -4.43]}, "energy_of_bending_the_sheet_alone_eV": 2.96}, "path": {"about": "From above to below, in r²SCAN+rVV10, without the finer mesh. Energies count from the landing from above, and the images' include the smearing's entropy.", "steps": [{"minimum_eV": 0.0, "height_A": 1.53, "nearest_neighbours_A": {"Mo": [2.61, 2.61, 2.61]}}, {"hop": "climbed", "top_eV": 2.65, "images_height_A": [1.53, 1.36, 0.84, 0.19, -0.52, -0.51, -0.53, -0.38, -0.02], "images_eV": [0.0, 0.41, 0.93, 2.1, 2.32, 2.65, 2.25, 1.35, 1.45], "images_cell_moment_muB": [0.0, 0.0, 0.0, 0.0, 0.0, 0.0, 0.0, 0.0, 0.0], "its_dips_relaxed": [{"minimum_eV": 1.34, "height_A": -0.37, "nearest_neighbours_A": {"Mo": [2.57, 2.64, 2.72], "Te": [2.62, 2.64, 2.64, 2.84]}}]}, {"minimum_eV": 1.45, "height_A": -0.02, "nearest_neighbours_A": {"Mo": [2.48, 2.66, 2.82], "Te": [2.58, 2.63, 2.69]}}, {"hop": "climbed", "top_eV": 3.24, "images_height_A": [-0.02, -0.36, -0.36, -0.6, -0.89, -1.55, -2.13, -2.86], "images_eV": [1.45, 1.35, 1.88, 2.06, 2.23, 2.91, 3.24, 2.78], "images_cell_moment_muB": [0.0, 0.0, 0.0, 0.0, 0.0, 0.0, 0.0, 0.0], "its_dips_relaxed": [{"minimum_eV": 1.34, "height_A": -0.36, "nearest_neighbours_A": {"Mo": [2.57, 2.64, 2.72], "Te": [2.62, 2.64, 2.64, 2.84]}}]}, {"minimum_eV": 2.78, "height_A": -2.86, "nearest_neighbours_A": {"Te": [2.51, 2.51, 2.54], "Mo": [2.8]}}], "crosses_this_far_from_the_axis_A": 1.7}, "structures": {"about": "Cartesian positions in Å, from r²SCAN+rVV10, of the guest and of 24 of the sheet's atoms about its way.", "cell": [[15.928, 3.065, 0.0], [-10.619, 12.261, 0.0], [0.0, 0.0, 18.0]], "empty": ["Mo -1.62 0.94 -0.09", "Te 0.00 0.00 -2.02", "Te -1.71 2.95 1.76", "Te -1.78 3.03 -1.82", "Mo 3.49 -2.02 -0.03", "Te 5.26 -3.04 1.79", "Mo 1.62 0.93 -0.09", "Te 3.41 0.00 1.76", "Te 3.51 0.03 -1.82", "Mo 0.00 4.03 -0.03", "Te 1.71 2.94 1.76", "Te 1.78 3.02 -1.81", "Mo -1.76 -5.09 0.01", "Te -0.01 -6.11 1.82", "Te 0.00 -6.14 -1.76", "Mo -3.49 -2.02 -0.03", "Te -1.70 -2.95 1.76", "Te -1.73 -3.06 -1.82", "Te -3.40 0.01 1.76", "Te -3.51 0.03 -1.81", "Mo 1.75 -5.08 0.02", "Mo -0.01 -1.87 -0.09", "Te 1.69 -2.94 1.76", "Te 1.72 -3.06 -1.81"], "landing_from_above": ["Pt 0.00 0.00 1.50", "Mo -1.81 1.05 -0.06", "Te 0.00 0.00 -1.82", "Te -1.74 3.01 1.80", "Te -1.78 3.07 -1.85", "Mo 3.46 -2.00 -0.01", "Te 5.28 -3.05 1.76", "Mo 1.81 1.04 -0.06", "Te 3.48 0.00 1.80", "Te 3.55 0.01 -1.85", "Mo 0.00 4.00 -0.01", "Te 1.74 3.00 1.80", "Te 1.78 3.06 -1.85", "Mo -1.81 -5.07 0.01", "Te 0.00 -6.11 1.77", "Te 0.00 -6.13 -1.74", "Mo -3.46 -2.00 -0.01", "Te -1.74 -3.01 1.80", "Te -1.76 -3.08 -1.85", "Te -3.47 0.01 1.80", "Te -3.54 0.01 -1.85", "Mo 1.80 -5.07 0.01", "Mo 0.00 -2.10 -0.06", "Te 1.73 -3.01 1.80", "Te 1.76 -3.08 -1.85"], "landing_from_below": ["Pt 0.00 -2.12 -3.08", "Mo -1.64 0.93 -0.11", "Te 0.00 0.22 -2.11", "Te -1.71 2.93 1.77", "Te -1.81 3.06 -1.79", "Mo 3.55 -1.99 -0.06", "Te 5.26 -3.03 1.80", "Mo 1.65 0.93 -0.11", "Te 3.40 -0.01 1.76", "Te 3.54 0.05 -1.84", "Mo 0.00 4.04 -0.01", "Te 1.71 2.93 1.77", "Te 1.81 3.06 -1.78", "Mo -1.76 -5.12 -0.01", "Te -0.01 -6.09 1.82", "Te 0.00 -6.16 -1.79", "Mo -3.55 -2.00 -0.06", "Te -1.66 -2.91 1.62", "Te -1.97 -3.19 -1.93", "Te -3.40 -0.01 1.76", "Te -3.54 0.05 -1.83", "Mo 1.75 -5.12 -0.01", "Mo -0.01 -1.89 -0.28", "Te 1.65 -2.90 1.62", "Te 1.96 -3.18 -1.93"], "top_of_the_path": ["Pt 0.33 -2.09 -2.34", "Mo -1.69 0.94 -0.09", "Te -0.11 0.43 -2.24", "Te -1.71 2.94 1.79", "Te -1.85 3.13 -1.76", "Mo 3.59 -2.05 -0.19", "Te 5.23 -3.03 1.75", "Mo 1.59 0.94 -0.18", "Te 3.37 -0.06 1.65", "Te 3.53 0.05 -1.89", "Mo 0.00 4.06 0.01", "Te 1.71 2.90 1.74", "Te 1.80 3.12 -1.80", "Mo -1.77 -5.14 -0.03", "Te 0.03 -6.07 1.79", "Te 0.00 -6.17 -1.80", "Mo -3.57 -2.01 -0.02", "Te -1.71 -2.96 1.70", "Te -1.97 -3.16 -1.91", "Te -3.39 -0.02 1.82", "Te -3.59 0.04 -1.80", "Mo 1.80 -5.17 -0.07", "Mo -0.30 -1.40 -0.06", "Te 1.58 -2.84 1.45", "Te 2.34 -3.49 -2.27"]}, "run_times": ["relaxation with r²SCAN+rVV10 in our DFT code (3 atoms): 9 s on 8 vCPUs (AMD EPYC).", "starting structures, relaxed by the learned potential PET-MAD-S 1.6 (62 atoms): 33 s on 4 vCPUs (AMD EPYC).", "r²SCAN+rVV10 relaxations in our DFT code, with searches for lower electronic states, 25 runs (62 to 63 atoms): 121 to 1,264 s each on 16 vCPUs (AMD EPYC, Intel Xeon).", "a search for resting places and paths, by the learned potential PET-MAD-S 1.6 (63 atoms): 808 s on 8 vCPUs (Intel Xeon).", "r²SCAN+rVV10 climbing elastic band in our DFT code, with a search for lower electronic states at its top, 2 runs (63 atoms): 1,883 to 2,721 s each on 16 vCPUs (AMD EPYC).", "single points in our DFT code, with searches for lower electronic states, by r²SCAN+rVV10, rev-vdW-DF2, RPBE, 5 runs (1 to 63 atoms): 229 to 3,459 s each on 16 vCPUs (AMD EPYC, Intel Xeon).", "HSE06+rVV10 single point in our DFT code, started from r²SCAN+rVV10's, with searches for lower electronic states, 3 runs (63 atoms): 2,024 to 3,436 s each on 16 vCPUs (AMD EPYC).", "single points in our DFT code, with searches for lower electronic states, by r²SCAN+rVV10 (62 atoms): 1,353 s on 16 vCPUs (Intel Xeon).", "HSE06+rVV10 single point in our DFT code, started from r²SCAN+rVV10's, with searches for lower electronic states, 2 runs (1 to 62 atoms): 45 to 63 s each on one H200.", "r²SCAN+rVV10 relaxation of the solid metal in our DFT code (1 atoms): 10 s on 8 vCPUs (AMD EPYC)."]}